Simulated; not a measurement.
{"formula": "Sc2IrSi2", "space_group": "C2/m", "property": "orbital make-up of the electronic states", "method": {"name": "r²SCAN, with Löwdin's projections of the states", "program": "our DFT code", "known_error": "In our tests on 61 crystals, our DFT code and VASP agreed within 0.05 eV on a centre and 1 point on a share nine times in ten, but another choice of orbitals often changes a share by 10 to 60% of itself, and typically moves a centre by 0.1 eV, or by 0.3 for an early metal's d and 0.7 for a metal's p."}, "notes": ["Our DFT code projects the states on free atoms' orbitals, made orthogonal by Löwdin's method, and our own script averages over energy, so counts and shares are approximate.", "A shell's centre is the mean energy of the middle 80% of its filled states, over all its element's atoms, and its marks are the means around their 10% and 90% points. Its count includes its share of the bonds, so a formally empty shell has one too.", "Energies are from the Fermi level, and states are counted down to −12 eV, or −17 for Sc 3d and Si 3p. A shell may have gaps between its marks, so its centre is a mean and needn't be a level. Weight in a distant band can pull a mark far out, and the centre too.", "Densities of states are of both spins, and are converged to about 5%, except beside narrow peaks and in dips. Those at the Fermi level are averaged over about 0.1 eV, so beside a steep edge they take in its tail.", "The rest of the states lies in shells that aren't named, such as most elements' outer s, or in no orbital, as between the atoms. Most metals' empty p shells aren't projected on, so their neighbours' counts and shares take in part of that weight.", "The d shell of Sc is wide enough to take in part of the neighbours' states, so its weight in the filled states and at the Fermi level can be too high.", "These states are calculated without spin–orbit coupling, which would split Ir 5d."], "caution": "The crystal's structure or ground state is in some doubt; see the notes after the results.", "values": {"filled_shells": {"Sc 3d": {"electrons_per_atom": 1.9, "centre_eV": -2.17, "lower_mark_eV": -6.4, "upper_mark_eV": -0.2}, "Ir 5d": {"electrons_per_atom": 8.1, "centre_eV": -3.65, "lower_mark_eV": -6.0, "upper_mark_eV": -1.5}, "Si 3p": {"electrons_per_atom": 3.1, "centre_eV": -3.66, "lower_mark_eV": -6.8, "upper_mark_eV": -1.2}}, "states_at_the_fermi_level_per_eV_per_atom": 0.52, "mean_states_per_eV_per_atom_in_ranges_from_the_fermi_level": {"−1.5 to 0 eV": 0.48, "−0.3 to 0 eV": 0.53, "0 to 0.3 eV": 0.57, "0 to 1.5 eV": 0.53}, "shares_at_the_fermi_level_percent": {"Sc 3d": 61, "Ir 5d": 16, "Si 3p": 14, "the rest": 9}, "states_at_the_fermi_level_per_eV_per_atom_of_its_element": {"Sc 3d": 0.79, "Ir 5d": 0.41, "Si 3p": 0.18}}, "structure": {"cell": {"a": 10.103, "b": 4.048, "c": 9.489, "beta": 118.55}, "sites": [["Sc", "4i", 0.0057, 0, 0.1781], ["Sc", "4i", 0.1817, 0, 0.6075], ["Ir", "4i", 0.2742, 0, 0.1296], ["Si", "4i", 0.3631, 0, 0.9316], ["Si", "4i", 0.4829, 0, 0.621]], "relaxed_in": "r²SCAN", "starting_structure": "a calculated one, made by putting other elements into a structure from the Materials Project or the Crystallography Open Database and relaxing it with the learned potential PET-OMat"}, "ground_state": {"method": "r²SCAN", "program": "our DFT code", "energy_above_hull_meV_per_atom": 42, "magnetic_order": "none"}, "notes_on_the_results": {"notes": ["Within 1.5 eV of the Fermi level the density of states, per eV and atom and averaged over about 0.1 eV, is highest (0.70) at the lower end of that range. Within 1.5 eV of the Fermi level it is lowest (0.28) at −0.70 eV.", "The remaining notes are on the crystal's structure and ground state.", "Another structure of this formula, one from OQMD in space group P4/mbm, lies 30 meV per atom below the crystal."]}, "run_times": {"this_property": ["Our DFT code, r²SCAN single point with density of states (10 atoms, 10×10×10 k-mesh, 18×18×18 k-mesh for the density of states): 73 s on 16 vCPUs (AMD EPYC)."]}}